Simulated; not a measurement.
{"formula": "RbIn2MoF8", "space_group": "C2/m", "property": "refractive index and optical absorption", "method": {"name": "r²SCAN+U by independent particles, moved to HSE06's gap, without excitons, local fields, phonons or spin–orbit coupling", "program": "dft", "known_error": "We have no test on magnets, and in our tests on 54 other crystals with direct gaps over 1.2 eV, it missed the refractive index measured below the gap by 3% on average."}, "notes": ["In a magnet one shift for all transitions is crude, and those within an ion's own shell, which colour many such crystals, are missing.", "Spin–orbit coupling, which is left out, may change the gap and this spectrum.", "The onsets share the error of HSE06's gap. In our one test on a magnet of a 4d or 5d metal HSE06's gap was about 2 eV wider than the measured one, and in 44 magnetic insulators of 3d metals it missed by 0.7 eV on average.", "Coordinates of k are in the reciprocal axes of the conventional cell.", "The remaining notes are on the crystal's structure and ground state.", "The gap in r²SCAN+U may be too narrow, but a U on Mo or W can also open a gap in a crystal that is really a metal.", "r²SCAN+U can choose the wrong magnetic order, or give one to a crystal that really has none."], "caution": "The crystal's structure or ground state is in some doubt; see the notes after the results.", "values": {"refractive_index_at_long_wavelengths": 1.7, "electronic_permittivity": 2.9, "refractive_index_at_589_nm": 1.81, "refractive_index_at_589_nm_by_polarisation": {"perpendicular to the bc plane": 1.64, "along b": 1.64, "along c": 2.11}, "birefringence_at_long_wavelengths": 0.266, "birefringence_at_589_nm": 0.478, "abbe_number": null, "onset_of_direct_absorption_at_1_per_μm_eV": 2.53, "onset_above_band_gap_eV": 0.17, "onset_of_direct_absorption_at_10_per_μm_eV": 2.81, "direct_absorption_at_589_nm_per_μm": 0, "efficiency_of_an_ideal_solar_cell_0.5_μm_thick_by_direct_absorption_percent": 10.8}, "structure": {"cell": {"a": 8.51, "b": 7.459, "c": 6.485, "beta": 91.68}, "sites": [["Rb", "2a", 0, 0, 0], ["In", "4i", 0.4575, 0, 0.715], ["Mo", "2c", 0, 0, 0.5], ["F", "4i", 0.2031, 0, 0.6765], ["F", "4i", 0.3623, 0, 0.0342], ["F", "8j", 0.0839, 0.204, 0.3146]], "relaxed_in": "r²SCAN+U (U = 2.7 eV on Mo)", "starting_structure": "a calculated one from the Alexandria database"}, "ground_state": {"method": "r²SCAN+U", "program": "dft", "energy_above_hull_meV_per_atom": 97, "magnetic_order": "ferromagnetic", "kind_of_order_is_decided_in_this_method": false}, "notes_on_the_results": {"notes": ["Every transition is moved up by 0.24 eV, which makes the least direct gap 2.53 eV, as in HSE06. The band gap in HSE06 is 2.36 eV, and without phonons nothing is absorbed between the two.", "The transition across r²SCAN+U's least direct gap, at the zone-boundary point k = (0, 0, 0.5), is weak: its Kane energy 2|p|²/m is 0.96 eV, as a mean over polarisations. The first transition at that point whose mean Kane energy is 1 eV or more lies 0.64 eV higher.", "Some polarisation reaches 1 per μm at 2.53 eV, and at 4.96 eV all of them do, a spread of 2.43 eV. The first polarisation lies along c and the last along b, 90° apart.", "Up to 10 eV, the mean ε₂, smoothed by 0.1 eV, has peaks of 1.9 at 3.2 eV, 1.1 at 5.4 eV, 1.6 at 6.1 eV and 2.0 at 9.0 eV.", "The mean index rises by 0.2529 from 656 to 486 nm, for an Abbe number of 3.2, which doesn't count, since the crystal absorbs at or near those wavelengths.", "Sunlight (AM1.5G) offers 8.1 mA/cm² above the band gap of 2.36 eV, of which a film 500 nm thick on a mirror, with no reflection at its front, absorbs 5.7 by direct transitions. With only the radiative loss of a perfect absorber with that gap, a film's efficiency would be 10.8%.", "The remaining notes are on the crystal's structure and ground state.", "The crystal's relaxation began in space group P-1 with 12 atoms in the primitive cell, and ended within 0.03 Å of the higher symmetry of space group C2/m.", "The lowest calculated mixture of competing phases rests on the fitted energy of Mo, with which that metal's compounds are usually off by 0.1 eV for each of its atoms, and seldom by over 0.3. Alloys and other metal-rich compounds of Mo are left out in r²SCAN+U, and one of them might lower the mixture.", "The magnetic order is undecided, since the lowest states are too close to rank with confidence.", "The gap depends on the order: in r²SCAN+U and on the same k-points, another state, with opposed spins and no net moment, has a gap that is 0.07 eV wider."]}, "run_times": {"this_property": ["HSE06 single point with band energies (12 atoms, 40 k-points, bands at 5 k-points, spin-polarised): 45 s on 16 vCPUs (Intel Xeon).", "PBEsol+U single point (12 atoms, 18 k-points, spin-polarised): 9 s on 4 vCPUs (Intel Xeon).", "HSE06 single point (12 atoms, 40 k-points, spin-polarised): 31 s on 16 vCPUs (Intel Xeon).", "r²SCAN+U single point with independent-particle optics (12 atoms, 200 k-points, 100-point k-mesh for the optics, 101 bands, k·p interpolation between the k-points, spin-polarised): 76 s on 16 vCPUs (Intel Xeon).", "r²SCAN+U single point with independent-particle optics (12 atoms, 200 k-points, 1 k-point for the optics, 24 empty bands, spin-polarised): 41 s on 16 vCPUs (Intel Xeon).", "Together these used 52 vCPU-minutes."]}}